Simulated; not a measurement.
{"formula": "Y6Ni2Ge", "space_group": "Immm", "property": "relaxed structure and formation energy", "method": {"name": "r²SCAN", "program": "dft", "known_error": "On alloys and other crystals with few anions or none in our tests, it missed measured formation enthalpies by 0.05 eV per atom and volumes by 1.5% on average. Its competing phases and elements may have used any of our builds. Put on one zero, their energies agreed within 0.13 meV per atom in nine of ten, but about one magnetic run in fifty ended in another state."}, "notes": ["A learned potential took the relaxation's first steps, and DFT finished it. No distortion of lower symmetry was looked for, except any that an order of spins or orbitals brings, so the crystal may be unstable against one.", "The hull is built from a list of measured and predicted phases of these elements, in the same method. Most of those were relaxed by a learned potential and then loosely by DFT, which in a few left the potential's cell as it was.", "In our tests the cohesive energies of 22 transition metals missed by 0.4 eV per atom on average, and a compound carries its elements' errors in proportion.", "The states at the Fermi level are averaged over about 0.1 eV.", "A label such as Y1 counts that element's sites, in the structure's order.", "The formation energy is relative to hcp Y (ferromagnetic in r²SCAN, unlike the real metal; the moments lower that metal by about 40 meV per Y atom), ferromagnetic fcc Ni and diamond Ge.", "Our list of phases has no other structure of this formula, so none was compared."], "caution": "Some of these results are doubtful; see the notes after them.", "values": {"formation_energy_eV_per_atom": -0.385, "energy_above_hull_meV_per_atom": 65, "cohesive_energy_eV_per_atom": 4.6, "band_gap_eV": 0.0, "states_at_fermi_level_per_eV_per_atom": 0.92, "unenhanced_sommerfeld_coefficient_mJ_per_K2_per_mol_of_atoms": 2.18, "density_g_per_cm3": 5.39, "volume_Å3_per_atom": 24.77, "magnetic_order": "ferromagnetic", "kind_of_order_is_decided_in_this_method": false, "net_moment_μB_per_formula_unit": 0.14, "dimensions_of_bonding": 3, "is_polar": false, "nearest_neighbours_Å": {"Ni–Ni": 2.37, "Y–Ni": 2.72, "Y–Ge": 2.98}, "neighbours": {"Y1": "2 Ni at 2.73 and 3.31 Å, 2 Ge at 2.98 and 3.25 Å and 8 Y (4 at 3.50, 2 at 3.55 and 2 at 3.57 Å)", "Y2": "3 Ni (1 at 2.72 and 2 at 2.86 Å), 1 Ge at 3.35 Å and 10 Y at 3.40 to 3.70 Å", "Y3": "3 Ni (2 at 2.90 and 1 at 3.09 Å), 2 Ge at 3.15 and 3.71 Å and 9 Y at 3.46 to 3.70 Å", "Ni1": "8 Y (2 at 2.73, 4 at 2.86 and 2 at 3.09 Å) and 1 Ni at 3.00 Å", "Ni2": "1 Ni at 2.37 Å and 8 Y (2 at 2.72, 4 at 2.90 and 2 at 3.31 Å)", "Ge1": "12 Y (4 at 3.25, 4 at 3.35 and 4 at 3.71 Å) [icosahedron]", "Ge2": "8 Y (4 at 2.98 and 4 at 3.15 Å)"}, "shortest_distances_of_other_pairs_Å": {"Ni–Ge": 3.35}, "lowest_mixture_of_other_formulas": [{"formula": "Y3Ni", "space_group": "Pnma", "share_of_atoms": 0.518, "formation_energy_eV_per_atom": -0.206, "structure_is_from": "the Materials Project"}, {"formula": "Y5Ge3", "space_group": "P6_3/mcm", "share_of_atoms": 0.296, "formation_energy_eV_per_atom": -0.927, "structure_is_from": "the Materials Project"}, {"formula": "YNi", "space_group": "Pnma", "share_of_atoms": 0.185, "formation_energy_eV_per_atom": -0.374, "structure_is_from": "the Materials Project"}], "energy_above_that_mixture_meV_per_atom": 65}, "structure": {"cell": {"a": 9.267, "b": 9.698, "c": 9.922}, "sites": [["Y", "8l", 0, 0.3058, 0.2325], ["Y", "8m", 0.1891, 0, 0.1712], ["Y", "8n", 0.2835, 0.3217, 0], ["Ni", "4g", 0, 0.1545, 0], ["Ni", "4i", 0, 0, 0.3804], ["Ge", "2b", 0, 0.5, 0.5], ["Ge", "2d", 0.5, 0, 0.5]], "relaxed_in": "r²SCAN", "before_relaxation": {"source": "a guess, made by putting other elements into a known structure and scaling its cell", "space_group": "Immm", "cell": {"a": 9.388, "b": 9.476, "c": 10.035}, "sites": [["Y", "8l", 0, 0.2993, 0.235], ["Y", "8m", 0.1998, 0, 0.1735], ["Y", "8n", 0.286, 0.3173, 0], ["Ni", "4g", 0, 0.1513, 0], ["Ni", "4i", 0, 0, 0.3705], ["Ge", "2b", 0, 0.5, 0.5], ["Ge", "2d", 0.5, 0, 0.5]]}}, "notes_on_the_results": {"notes": ["The magnetic order is undecided, since the lowest states are too close to rank with confidence. DFT often gives a metal weak moments that the real one lacks, so this one's may not be real."]}, "run_times": {"relaxation_and_ground_state": ["The learned potential PET-OMat, first guess at the structure, which DFT may not use (18 atoms): 8 s on 4 vCPUs (AMD EPYC).", "r²SCAN single point, 2 runs (18 atoms): 12 s (72 k-points, light settings) and 30 s (3×3×3 k-mesh, spin-polarised) on 4 vCPUs (AMD EPYC).", "r²SCAN single point, 12 runs (18 atoms): from 10 s (72 k-points, spin-polarised, light settings) to 94 s (6×6×6 k-mesh, spin-polarised) on 16 vCPUs, summing to 5.3 min.", "r²SCAN relaxation (18 atoms, 96 k-points, spin-polarised, 6 steps): 65 s on 16 vCPUs (AMD EPYC).", "r²SCAN single point with band energies (18 atoms, 6×6×6 k-mesh, bands at 107 k-points, spin-polarised): 75 s on 16 vCPUs (AMD EPYC).", "Together these used 2.1 vCPU-hours."]}}